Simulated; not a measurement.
{"formula": "CoW2Cl10", "space_group": "Cc", "property": "a calculation that gave no result", "of": {"calculation": "a slab", "settings": {"faces": 3, "most_electrons": 3000, "hybrid_electrons": 1200, "states": true, "thickness": 12, "hybrid": true}, "face": "(1 3 1)", "cut": "2 of 2"}, "method": {"name": "a slab, for the crystal as relaxed in r²SCAN+U+rVV10 (U = 2.3 eV on Co and 3 eV on W)", "program": "dft"}, "notes": ["Those differ slightly, which adds to the error of any difference between the runs, and can by itself fail a check.", "The remaining notes are on the crystal's structure and ground state.", "The magnetic orders were compared without spin–orbit coupling, which is strong on W, and can change which is lowest.", "r²SCAN+U+rVV10 can choose the wrong magnetic order, or give one to a crystal that really has none.", "With a U, an order of the d orbitals can distort a crystal far more than it really does."], "caution": "The crystal's structure or ground state is in some doubt; see the notes after the results.", "structure": {"cell": {"a": 6.169, "b": 17.815, "c": 11.764, "beta": 101.45}, "sites": [["Co", "4a", 0, 0.0404, 0], ["W", "4a", 0.0034, 0.2452, 0.0012], ["W", "4a", 0.0045, 0.4516, 0.0019], ["Cl", "4a", 0.1123, 0.1524, 0.8833], ["Cl", "4a", 0.1165, 0.3452, 0.8838], ["Cl", "4a", 0.1359, 0.0466, 0.3784], ["Cl", "4a", 0.1365, 0.4533, 0.3837], ["Cl", "4a", 0.1605, 0.2486, 0.388], ["Cl", "4a", 0.3468, 0.2506, 0.1142], ["Cl", "4a", 0.3669, 0.045, 0.1197], ["Cl", "4a", 0.3739, 0.4533, 0.1253], ["Cl", "4a", 0.3921, 0.1549, 0.6192], ["Cl", "4a", 0.3931, 0.3473, 0.619]], "relaxed_in": "r²SCAN+U+rVV10 (U = 2.3 eV on Co and 3 eV on W)", "starting_structure": "a calculated one from the Materials Project"}, "ground_state": {"method": "r²SCAN+U+rVV10", "program": "dft", "energy_above_hull_meV_per_atom": 18, "magnetic_order": "ferrimagnetic", "kind_of_order_is_decided_in_this_method": false}, "notes_on_the_results": {"notes": ["The slab of (1 3 1) gave no values. A run needed more time or memory than it was given.", "The remaining notes are on the crystal's structure and ground state.", "The crystal's relaxation moved far from the starting structure.", "The crystal's structure is within 0.1 Å of space group C2/c.", "The crystal's relaxation began in space group C2/c with 26 atoms in the primitive cell, and didn't keep that symmetry.", "The magnetic order is undecided, since the lowest states are too close to rank with confidence.", "A U works against bonds between atoms of Mo or W, and favours moments in their place. In this crystal, atoms of Mo or W have moments, and their polyhedra share edges or faces. Not all such neighbours really bond. But if these do, their moments, their couplings and the gap may be false, and a form with shorter bonds may be more stable.", "The gap in r²SCAN+U+rVV10 may be too narrow, but a U on Mo or W can also open a gap in a crystal that is really a metal."]}, "run_times": {"this_calculation": ["The learned potential PET-OMat, first guess at the structure, which DFT may not use (26 atoms): 17 s on 4 vCPUs (AMD EPYC).", "The learned potential PET-OMat, screening and relaxations of candidate slabs, 6 runs: from 8 s (at most 96 atoms) to 8.9 min (at most 96 atoms, 12 faces) on 16 vCPUs, summing to 18 min.", "r²SCAN+U+rVV10 single point, 8 runs (spin-polarised): from 24 s (26 atoms, 6 k-points, cell with vacuum) to 32 min (130 atoms, 6 k-points, cell with vacuum) on 16 vCPUs (AMD EPYC), summing to 40 min.", "r²SCAN+U+rVV10 relaxation in a fixed cell, 5 runs (spin-polarised): from 62 s (26 atoms, 12 k-points, cell with vacuum, 6 steps) to 13 min (78 atoms, 4 k-points, cell with vacuum, 14 steps) on 16 vCPUs, summing to 20 min.", "r²SCAN+U+rVV10 single point with band energies, 3 runs (spin-polarised): from 15 s (26 atoms, 20 k-points, bands at 1 k-point) to 3.4 min (52 atoms, 15 k-points, bands at 17 k-points, cell with vacuum) on 16 vCPUs, summing to 4.3 min.", "HSE06 single point with band energies (26 atoms, 20 k-points, bands at 6 k-points, spin-polarised): 2.2 min on 32 vCPUs (AMD EPYC).", "PBEsol+U single point, 6 runs (26 atoms, 5 k-points, spin-polarised): 25 to 44 s each on 4 vCPUs (AMD EPYC), summing to 3.0 min.", "PBEsol+U search for the lowest filling of the orbitals (26 atoms, 5 k-points, spin-polarised, light settings): 3.6 min on 4 vCPUs (AMD EPYC).", "HSE06 single point with band energies (26 atoms, 20 k-points, bands at 6 k-points, spin-polarised): 18 min on 32 vCPUs (AMD EPYC).", "HSE06 single point (26 atoms, 6 k-points, spin-polarised, cell with vacuum): 33 min on 16 vCPUs (AMD EPYC).", "r²SCAN+U+rVV10 single point, out of memory, 2 runs (spin-polarised, cell with vacuum): 14 s (130 atoms, 6 k-points) and 49 s (208 atoms, 4 k-points) on 32 vCPUs.", "r²SCAN+U+rVV10 single point, with its SCF unconverged, 2 runs (130 atoms, 6 k-points, spin-polarised, cell with vacuum): 47 to 97 min each on 32 vCPUs (AMD EPYC).", "Together these used 119 vCPU-hours."]}}